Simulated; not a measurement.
{"formula": "Cd2P6O17", "space_group": "P2_1/c", "property": "doping limits", "method": {"name": "r²SCAN supercells of the charged native defects, at one k-point, corrected for their size, and set against HSE06's band edges", "program": "VASP 6.6.1, with our DFT code for the band edges and the permittivity, and pydefect 0.10.1 for the correction", "known_error": "Where two crystals' limits differed by 0.75 eV or more, the one with the lower value had reached the higher measured carrier density in 26 of 26 p-type pairs, mostly against three oxides, and 36 of 47 n-type ones, and in wide gaps the limits can be too hopeful by 0.7 eV or more."}, "notes": ["A limit is the Fermi level at which the first of these native defects costs nothing, and says nothing of whether a dopant dissolves or is shallow.", "The remaining notes are on the crystal's structure and ground state.", "The gap in r²SCAN is typically 20 to 30% too narrow, by our tests."], "caution": "Some of these results are doubtful; see the notes after them.", "values": {"host_band_gap_eV": 6.45, "p_type_limit_above_valence_band_eV": null, "n_type_limit_below_conduction_band_eV": null, "growth_for_these_limits": "the best for each doping", "are_only_lower_bounds": true}, "structure": {"cell": {"a": 5.518, "b": 18.145, "c": 7.64, "beta": 111.66}, "sites": [["Cd", "4e", 0.4042, 0.0722, 0.6421], ["P", "4e", 0.0064, 0.0299, 0.1948], ["P", "4e", 0.2123, 0.6773, 0.0269], ["P", "4e", 0.2354, 0.6689, 0.4216], ["O", "2a", 0, 0, 0], ["O", "4e", 0.0115, 0.1178, 0.1578], ["O", "4e", 0.0136, 0.1275, 0.5345], ["O", "4e", 0.1019, 0.7402, 0.4605], ["O", "4e", 0.2392, 0.5117, 0.279], ["O", "4e", 0.2654, 0.0113, 0.3423], ["O", "4e", 0.3228, 0.6875, 0.2538], ["O", "4e", 0.442, 0.6651, 0.9751], ["O", "4e", 0.4503, 0.6396, 0.5841]], "relaxed_in": "r²SCAN", "starting_structure": "a measured one from the Crystallography Open Database"}, "ground_state": {"method": "r²SCAN", "program": "our DFT code", "energy_above_hull_meV_per_atom": 2, "magnetic_order": "none"}, "notes_on_the_results": {"notes": ["By its imaginary polar vibration the perfect crystal would distort at 0 K, and these numbers are for the undistorted form.", "The limits are from vacancies of Cd, P and O; interstitial Cd, P and O; the antisites O on Cd, O on P, Cd on O, P on O and P on Cd. Of the sites of O, only three were calculated. Net charges are in brackets, with any spin. With its electrons paired, each is taken at its usual charges, or, if it has none, at growing charges of both signs, up to one that is too great for it, and beyond 4 only as far as its ions' full charges lead. Unpaired electrons are tried where one of those states has a level for them. A listed state needn't be the defect's stable one anywhere in the gap, and at a high charge may include carriers that the host traps beside it. The supercell has 150 atoms, and its images lie 10.9 Å apart. There, at one mean-value k-point, away from Γ, VASP relaxed 134 defect structures with PBEsol, and then, with r²SCAN, each defect's best at each charge that it held. A relaxation stops, often at its first step in the second functional, once it is predicted to gain under 4 meV more in the first or 8 meV in the second, and that gain is counted. One that runs out of steps may have up to 50 meV left. The size correction (after Kumagai and Oba) uses a static permittivity taken as 4.6 to 8.6 by axis. In our DFT code's perturbation theory with r²SCAN a polar vibration is imaginary, at 31i cm⁻¹, so the crystal has no static permittivity of its own, and that vibration is taken as real and very soft.", "Aligned by the mean electrostatic potential, HSE06's valence-band top lies 0.85 eV below r²SCAN's, and its conduction-band bottom 0.38 eV above r²SCAN's, whose gap is 5.21 eV with the supercell's settings. HSE06 can make a gap this wide too narrow, and both limits too hopeful. In our tests the limits were up to 0.7 eV too hopeful in main-group oxides and nitrides, and the gaps fell shortest in salts, while those of titanates and a tantalate were about right. The chemical potentials are bounded by the crystal's competing phases, calculated in our DFT code with r²SCAN at 0 K, and by O₂ at 1000 K and 1 bar, with free energies from CODATA and the NIST-JANAF tables. Any lower form of its own formula is ignored. These energies put the crystal 2 meV per atom above its competing phases of other formulas, which is within the functional's error, so it is taken as level with them, which narrows the chemical potentials' range or fixes them.", "p-type limit: not settled, since a calculation gave no energy for P on Cd (3+), which might pin first. The structures that did settle put it at 1.35 eV or more, counted from the valence-band top into the gap. With the Fermi level at that value, the O vacancy (2+) costs nothing. This is with chemical potentials, counted from the elements at 0 K, of −3.52 eV for Cd, −4.73 eV for P and −1.10 eV for O, in equilibrium with O₂ gas at 1000 K and 1 bar, solid CdP₂O₆ from the Materials Project and solid CdP₄O₁₁ from the Materials Project.", "In that growth, with the Fermi level at the valence-band top, the formation energies, in the order in which the donors would pin it, are −2.70 eV for the O vacancy (2+), −2.52 eV for interstitial Cd (2+), −2.61 eV for Cd on O (4+), −0.99 eV for interstitial P (3+), −0.22 eV for Cd on O (3+, spin 1/2), 0.87 eV for P on O (5+), 1.34 eV for P on O (4+, spin 1/2), 0.82 eV for Cd on O (2+), 2.48 eV for P on O (3+), 3.24 eV for interstitial P (2+, spin 1/2), 1.66 eV for interstitial Cd (+, spin 1/2), 4.12 eV for P on O (2+, spin 1/2), 3.10 eV for the O vacancy (+, spin 1/2), 4.15 eV for Cd on O (+, spin 1/2), 5.51 eV for O on Cd (+, spin 1/2), 6.09 eV for P on O (+) and 7.34 eV for O on P (+). Around the O vacancy (2+), one P atom nearby moves 1.0 Å away from the site, and then has 4 O at 1.47 to 1.68 Å, while one other P atom moves 1.0 Å away from the site.", "n-type limit: not settled, since a calculation gave no energy for the P vacancy (5−) and interstitial O (2−), which might pin first. The structures that did settle put it at 1.28 eV or more, counted from the conduction-band bottom into the gap. With the Fermi level at that value, the Cd vacancy (2−) costs nothing. This is with chemical potentials, counted from the elements at 0 K, of −1.63 eV for Cd, 0.00 eV for P and −2.99 eV for O, in equilibrium with elemental P, solid CdP₂O₆ from the Materials Project and solid CdP₄O₁₁ from the Materials Project.", "In that growth, with the Fermi level at the conduction-band bottom, the formation energies, in the order in which the acceptors would pin it, are −2.56 eV for the Cd vacancy (2−), −0.25 eV for P on O (−), 0.04 eV for O on Cd (3−, spin 1/2), 3.57 eV for O on P (4−, spin 1/2), 2.15 eV for O on Cd (2−), 2.91 eV for Cd on O (2−), 5.46 eV for O on P (3−), 7.18 eV for O on P (2−, spin 1/2), 3.64 eV for Cd on O (−, spin 1/2), 5.76 eV for O on Cd (−, spin 1/2) and 10.41 eV for O on P (−). For O on Cd (4−), O on P (5−) and a lower form of Cd on O (2−) there is only a rough estimate from PBEsol, by which each would pin the Fermi level later. Around the Cd vacancy (2−), its 6 nearest O (at first 2.22 to 2.40 Å away) move by 0.1 to 0.5 Å outwards.", "Interstitial P (5+), interstitial P (4+), O on Cd (2+), O on P (3+), O on P (2+), P on O (7+) and P on O (6+) are left out, since each doesn't hold that charge here, and takes electrons from the valence band or from distant atoms. O on P (7−), O on P (6−), Cd on O (4−), Cd on O (3−), P on O (3−) and P on O (2−) are left out, since each doesn't hold that charge here, and gives electrons to the conduction band or to distant atoms. The Cd vacancy (−) is left out, since it gave no energy, so a limit may in truth lie deeper in the gap. Whether a defect holds a charge was tested only in PBEsol or r²SCAN, so a state that is left out might be held with the Fermi level between r²SCAN's band edge and HSE06's. One of the runs for each of O on P (+), P on O (5+), O on Cd (4−), O on P (3−), O on P (5−) and O on P (7−) gave no usable energy, so a cheaper form may have been missed. A hole or an electron in a wide orbital that is made of a band's own states is taken to move with that band's edge from r²SCAN to HSE06. The formation energies above include that change, which is 0.38 eV for the O vacancy (+, spin 1/2)."]}, "run_times": {"this_property": ["Our DFT code, r²SCAN single point (50 atoms, 16 k-points): 8 s on 16 vCPUs (AMD EPYC).", "Our DFT code, HSE06 single point with band energies (50 atoms, 10 k-points, bands at 3 k-points): 4.5 min on 32 vCPUs (Intel Xeon).", "Our DFT code, r²SCAN single point with band energies (50 atoms, 24 k-points, bands at 4 k-points): 15 s on 16 vCPUs (AMD EPYC).", "Our DFT code, r²SCAN DFPT Γ-point phonons, permittivity and Born charges with their ground state (50 atoms, 16 k-points, further k-points of its own for the field's response): 6.1 min on 16 vCPUs (Intel Xeon).", "pydefect, finite-size charge corrections, 151 runs: 2 to 5 s each on 4 vCPUs, summing to 7.0 min.", "Our DFT code, r²SCAN DFPT permittivity and Born charges with their ground state (50 atoms, 16 k-points, further k-points of its own for the field's response): 37 s on 16 vCPUs (AMD EPYC).", "Our DFT code, RPA@r²SCAN dielectric matrix at one q-point with its ground state (50 atoms, 2 k-points, 2,966 empty bands, 100 eV screening cutoff): 4.0 min on 16 vCPUs (AMD EPYC).", "Our DFT code, DD-RSH-CAM single point (50 atoms, 10 k-points): 2.2 min on 32 vCPUs (Intel Xeon).", "Our DFT code, DD-RSH-CAM's screened stand-in single point with band energies (50 atoms, 10 k-points, bands at 3 k-points): 4.1 min on 32 vCPUs (Intel Xeon).", "Its runs, timed or not, include those on the perfect crystal, and any on an element, but not those behind its hull of competing phases."]}}